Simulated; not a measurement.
{"formula": "VCr2PtN", "space_group": "P4/mmm", "property": "electric field gradients and quadrupole couplings", "method": {"name": "r²SCAN", "program": "dft", "known_error": "In our tests on 74 crystals, none a known magnet or with a U, 83 quadrupole couplings lay typically 10% from the measured ones, but small ones can be far off, and in four salts with nearly degenerate d orbitals Fe's Mössbauer splittings were mostly 1.6 to 3 times too large."}, "notes": ["The gradients are for atoms at rest. Vzz is the tensor's principal value of largest size. A coupling is the size of eQVzz/h, for the isotope's tabulated quadrupole moment Q (Stone, IAEA, INDC(NDS)-0833, 2021).", "Spin–orbit coupling is left out, which can move the gradients at and beside Pt. In our tests it moved some heavy elements' by next to nothing, and Bi's in Bi₂Se₃ by over half.", "The gradients are those of the magnetic state, whose order, uneven filling of the orbitals or slight distortion can give a site a gradient or an asymmetry that the structure's symmetry forbids. Where it makes a site's atoms differ, the largest is given. An NQR line leaves out the hyperfine field of that order, which would split it.", "The remaining notes are on the crystal's structure and ground state.", "r²SCAN can give a metal moments that are too large, or that the real one lacks, and can choose the wrong order.", "r²SCAN puts the magnetic metals Cr, Fe and Co too low in energy beside many of their compounds, so this crystal's energy above the hull may be too high."], "caution": "Some of these results are doubtful; see the notes after them.", "structure": {"cell": {"a": 3.918, "c": 3.924}, "sites": [["V", "1a", 0, 0, 0], ["Cr", "2e", 0, 0.5, 0.5], ["Pt", "1c", 0.5, 0.5, 0], ["N", "1b", 0, 0, 0.5]], "relaxed_in": "r²SCAN", "starting_structure": "a calculated one from the Open Quantum Materials Database"}, "values": {"sites": {"V": {"Vzz_1e21_V_per_m2": -8.83, "asymmetry": 0.0, "Vzz_axis": "along c (towards a neighbouring N)", "isotope": "51V", "quadrupole_coupling_size_MHz": 11.1, "highest_NQR_line_MHz": 2.38}, "Cr": {"Vzz_1e21_V_per_m2": -4.56, "asymmetry": 0.06, "isotope": "53Cr", "quadrupole_coupling_size_MHz": 16.5, "highest_NQR_line_MHz": 8.28}, "Pt": {"Vzz_1e21_V_per_m2": null}, "N": {"Vzz_1e21_V_per_m2": -1.11, "asymmetry": 0.0, "isotope": "14N", "quadrupole_coupling_size_MHz": 0.548, "highest_NQR_line_MHz": 0.411}}}, "ground_state": {"method": "r²SCAN", "program": "dft", "energy_above_hull_meV_per_atom": 81, "magnetic_order": "antiferromagnetic"}, "notes_on_the_results": {"notes": ["In 10²¹ V/m², Vzz comes out as +0.32 (asymmetry 0.00) at Pt. That isn't given as a value, since it's what is left of large parts that cancel, on which our codes have disagreed.", "By Löwdin's projections, V's d orbitals hold 3.84 electrons, and dxy + dx²−y² − (dxz + dyz)/2 − dz² is +0.03, with z along the axis of Vzz. These counts move charge from anions to cations, so they compare only between sites with like neighbours, and to about 0.03 electron. A positive imbalance makes Vzz more positive, but uneven p orbitals, which aren't counted, often outweigh it.", "At Cr and N, a coarser mesh of k-points may change the gradient by up to a quarter, or by 0.04 × 10²¹ V/m² where it is small."]}, "run_times": {"this_property": ["r²SCAN single point with electric field gradients, 2 runs (5 atoms, spin-polarised): 21 s (3,136 k-points) and 1.7 min (6,300 k-points) on 16 vCPUs.", "r²SCAN single point (5 atoms, 1,458 k-points, spin-polarised): 58 s on 4 vCPUs (Intel Xeon).", "Together these used 36 vCPU-minutes."]}}